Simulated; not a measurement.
{"property": "adsorption energy", "adsorbate": "C2H4", "adsorbate_name": "ethylene", "adsorbate_formula": "C2H4", "surface": "bare CoSi₂(111), ending in a Si–Co–Si trilayer", "series": ["Adsorption of the C2 hydrocarbons on bare CoSi₂(111), ending in a Si–Co–Si trilayer, changing the order of the C–C bond", "Adsorption of C2H4 on bare silicides and aluminides, changing the compound"], "definition": "The energy of the slab with one adsorbate, less those of the relaxed clean slab and the free adsorbate, so that a negative one means binding. It has no zero-point, thermal or spin–orbit term.", "method": "Plane-wave PAW DFT, with a dipole correction and Gaussian smearing of 0.2 eV, extrapolated to none. r²SCAN+rVV10 relaxed the slabs at a cutoff of 570 eV with a shifted 3×3 mesh. rev-vdW-DF2, vdW-DF2 and RPBE each relaxed the lowest structure and its references again, with no search of its own (so a looser form may be lower in it) and with the slab scaled to its own lattice, at 510 eV (570 for vdW-DF2). The free adsorbate is in a box, at Γ with 0.01 eV of smearing. The DFT code's cutoffs are the middle of a smooth edge, and its single points have its search for lower electronic states. The slab's runs have no spin.", "slab": "The slab was cut from the bulk crystal, with 3 Si–Co–Si trilayers. The lowest is held at the bulk's places. Its cell has 54 Si and 27 Co, and one adsorbate on one side, which is 0.91 per nm².", "search": "The learned potential PET-MAD with D3 and another learned potential proposed poses from 208 starts and 48 further moves. DFT took a few steps in 10 trials, and went on to relax 5. The search was for the whole molecule, and didn't look for its reactions, whose products may lie much lower. Starts were put in contact, so a barrier may lie between the gas and a structure here.", "known_errors": "This sort of face wasn't checked against measurements. On others r²SCAN+rVV10 mostly bound small adsorbates too strongly, with mean errors of 23% for atoms, radicals and CO on bare metals, 31% for other molecules there and 41% on bare conducting compounds. Against the RPA on its own structures, on Cu, Ru, Mo and TiN, r²SCAN+rVV10 bound molecules more strongly by 0.42 eV on average (44%, in 38 cases), and atoms and radicals by 0.45 eV (12%, in 17). rev-vdW-DF2 did so by 21% and 13%. In 70 random cases, two searches that were at least as thorough as this one differed by over 0.05 eV in five (by up to 1.2 eV, or about 50%), and in a sixth only one of them found a minimum with the molecule whole. So a lower structure is missed in a few per cent or more. In 25 cases, 1.3 to 2 times the area moved the energy by 0.02 eV on average (1%), and 0.19 at most. On ten metallic faces two more held layers moved CO's and O's energies by 0.06 eV on average (2%), and by 0.13 at most.", "doubts": ["Some of these results are doubtful; see the notes after them."], "adsorption_energy_eV": {"r²SCAN+rVV10": -1.31, "rev-vdW-DF2": -1.05, "vdW-DF2": -0.45, "RPBE": -0.53}, "agreement": "The 4 functionals agree on the sign. They span 0.86 eV, or 66% of r²SCAN+rVV10's value.", "log10_of_the_desorption_rate_per_s": {"about": "Only an estimate, which takes the binding energy for the barrier. Its prefactor of 1e15 per second is assumed, and could be off by two or three powers of ten. Each 0.1 eV of error in the energy is about another, and r²SCAN+rVV10 mostly binds too strongly, so the true rate is probably higher, and may lie outside the range. A reaction may come first.", "150 °C": {"r²SCAN+rVV10": -1, "range_over_the_functionals": [-1, 10]}, "300 °C": {"r²SCAN+rVV10": 3, "range_over_the_functionals": [3, 11]}}, "in_r²SCAN+rVV10": {"geometry": {"about": "A bond here is a distance within 0.4 Å of the sum of two covalent radii, or 0.3 Å with H.", "binding": "2 of its C are each bonded to 1 Si of the surface.", "bonds_to_the_surface": {"adsorbate C (which had bonds to 1 C and 2 H) to surface Si": {"ang": [1.94, 1.94], "bond_index_ICOBI": [0.84, 0.84]}}, "height_of_its_lowest_C_over_the_outermost_Si_ang": 1.67, "its_most_changed_bonds_free_and_adsorbed_ang": {"C–C": [[1.325, 1.551]], "C–H": [[1.083, 1.096], [1.084, 1.096], [1.083, 1.092], [1.084, 1.092]]}, "largest_move_in_the_slab_but_for_H_ang": {"Co": 0.77}, "shortest_distance_to_its_periodic_images_ang": 8.66}, "parts_of_the_energy_eV": {"straining_the_slab": 0.76, "straining_the_adsorbate": 2.65, "joining_the_two_in_those_shapes": -4.72}, "rVV10's_term_within_the_whole_eV": -0.25, "bader_charges_e": {"net_on_the_adsorbate's_atoms": -1.2, "at_its_closest_bonds_before_and_after": {"adsorbate C (which had bonds to 1 C and 2 H)": [-0.03, -0.64], "surface Si": [0.41, 0.95]}}, "dipole_of_the_free_adsorbate_debye": 0.0, "work_function_clean_and_covered_eV": [5.33, 4.85], "vibrations": {"about": "Harmonic and unscaled. The slab is fixed but for atoms bonded to the adsorbate (unless 6.5 or more times as heavy as their partner), so some modes are partly the slab's. The zero-point change is with all of it fixed. The adsorbed list has only modes with over 12% of their kinetic energy on the adsorbate. Modes against the surface are rough, and those under 100 cm⁻¹ aren't listed.", "free_per_cm": [3224, 3194, 3133, 3119, 1683, 1470, 1380, 1245, 1078, 973, 967, 831], "adsorbed_per_cm": [3083, 3064, 3012, 2997, 1422, 1414, 1222, 1174, 1115, 1068, 932, 721, 640, 622, 570, 403, 217, 161, 128], "change_of_zero_point_energy_on_adsorption_eV": 0.06}, "other_relaxed_structures": [{"binding": "2 of its C are each bonded to 1 Co and 1 Si of the surface.", "closest_bonds": ["adsorbate C (which had bonds to 1 C and 2 H) to surface Co, 2.08 Å", "adsorbate C (which had bonds to 1 C and 2 H) to surface Co, 2.08 Å"], "energy_from_the_same_zero_eV": -1.26}], "structure": {"about": "In Å, from the slab's nearest atom, with z along the outward normal.", "cell_ang": [[11.259, 0.0, 0.0], [-5.629, 9.75, 0.0], [0.0, 0.0, 29.0]], "adsorbate": ["C 1.17 -2.14 1.72", "C 0.39 -0.79 1.72", "H 0.54 -2.92 2.17", "H 2.07 -2.07 2.33", "H -0.60 -0.94 2.18", "H 0.91 -0.04 2.33"], "nearest_atoms_of_the_slab": ["Si 0.00 0.00 0.00", "Si 1.66 -2.87 0.00", "Co -0.19 -2.02 -1.29", "Si -1.93 -3.03 -0.04", "Co 1.84 1.28 -0.70", "Co 3.69 -1.91 -0.70", "Si 1.82 -0.86 -1.46", "Si 3.75 0.26 -0.05", "Si -0.01 -4.24 -1.29", "Si -2.02 -0.76 -1.29", "Co 1.87 -5.15 -0.53", "Co -1.87 1.32 -0.53"]}}, "as_the_other_functionals_relaxed_it": {"rev-vdW-DF2": {"lattice_longer_by_percent": 0.8, "bond_from_its_C_to_Si_ang": 1.95}, "vdW-DF2": {"lattice_longer_by_percent": 3.1, "bond_from_its_C_to_Si_ang": 1.97}, "RPBE": {"lattice_longer_by_percent": 1.6, "bond_from_its_C_to_Si_ang": 1.97}}, "orbital_levels_from_the_vacuum_eV": {"about": "An empty level within 1.2 eV of the vacuum is left out.", "r²SCAN+rVV10": {"free_adsorbate": {"highest_filled": -6.95}}}, "notes_on_the_results": {"doubts": ["An atom of the slab more than 5 Å from the adsorbate moved by 0.5 Å, so the value may depend on the size of the cell."]}, "runs_below": "They are those on the slab with its adsorbate, and any that ran out of memory. The references' had like inputs, and are left out with their warnings. The first steps were stopped after six on purpose, which the DFT code can call a failure.", "run_times": ["relaxations with a learned potential, and not DFT (87 atoms): 29 s on one shared H100.", "search for poses with the learned potential PET-MAD-S 1.6.0 and D3 (87 atoms): 1,189 s on 16 vCPUs (AMD EPYC).", "r²SCAN+rVV10 first steps from several poses in the DFT code, 3 runs (87 atoms): 616 to 3,597 s each on 8 vCPUs (AMD EPYC, Intel Xeon).", "r²SCAN+rVV10 relaxation, 3 runs (87 atoms): 239 to 1,036 s each on 8 vCPUs (AMD EPYC, Intel Xeon).", "r²SCAN+rVV10 forces at displaced structures, for vibrations, in the DFT code, 2 runs (87 atoms): 3,895 to 11,829 s each on 8 vCPUs (AMD EPYC, Intel Xeon).", "r²SCAN+rVV10 single point, 3 runs (87 atoms): 206 to 830 s each on 8 vCPUs (AMD EPYC, Intel Xeon).", "rev-vdW-DF2 relaxation (87 atoms): 568 s on 8 vCPUs (AMD EPYC).", "rev-vdW-DF2 single point (87 atoms): 80 s on 8 vCPUs (AMD EPYC).", "vdW-DF2 relaxation (87 atoms): 491 s on 8 vCPUs (Intel Xeon).", "vdW-DF2 single point (87 atoms): 103 s on 8 vCPUs (AMD EPYC).", "RPBE relaxation (87 atoms): 293 s on 8 vCPUs (Intel Xeon).", "RPBE single point (87 atoms): 82 s on 8 vCPUs (AMD EPYC)."]}